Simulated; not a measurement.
{"formula": "Mg3Ag4", "space_group": "I4/mmm", "property": "optical response and colour of a metal", "method": {"name": "r²SCAN", "program": "dft", "known_error": "In our tests on 21 metals, its reflectance near 633 nm missed the measured one by 4 percentage points in the median, but by 19 to 28 in copper, TiN and AuAl₂, and in an earlier test by 38 in VN."}, "notes": ["The spectrum is that of independent particles, without local fields or spin–orbit coupling. The free electrons' damping isn't calculated, but taken as 0.1 eV. The transitions between bands are smeared by 0.1 eV, and their lifetimes, which would smooth peaks and dips, are left out.", "A reflectance is a flat surface's at normal incidence, and the colour is that of its mirror reflection in daylight. They and ε are means over polarisations. The film is free-standing and has that mean ε, and the sunlight is AM1.5G. The sphere is far smaller than the wavelength, and a value for a range is a mean over photon energy. The dip is the lowest clear local minimum from 390 to 750 nm, and its place is only rough.", "r²SCAN puts the filled d bands of Ag too high, so any transitions from them begin too low, in a true metal by some tenths of an eV.", "The lowest plasmon is taken as the first energy at which ε₁ rises through zero with an ε₂ under 2, or under 5 if that zero is sharp. The strongest peak of energy loss can lie far higher."], "structure": {"cell": {"a": 3.398, "c": 22.128}, "sites": [["Mg", "2a", 0, 0, 0], ["Mg", "4e", 0, 0, 0.2943], ["Ag", "4e", 0, 0, 0.1407], ["Ag", "4e", 0, 0, 0.4309]], "relaxed_in": "r²SCAN", "starting_structure": "a calculated one from the Alexandria database"}, "values": {"unscreened_plasma_energy_of_free_electrons_eV": 7.85, "polarisation_of_plasmon_and_onset": "none, as they are those of the mean ε", "lowest_plasmon_eV": 7.83, "interband_onset_eV": null, "reflectance_percent": {"450 nm": 68, "550 nm": 64, "633 nm": 87, "650 nm": 88}, "permittivity_at_633_nm": {"ε1": -16, "ε2": 5.2}, "dip_in_reflectance": {"wavelength_nm": 500, "reflectance_percent": 62}, "interband_ε2": {"0.5 eV": 52, "0.75 eV": 29, "1 eV": 22, "1.25 eV": 13, "1.5 eV": 7.9, "2 eV": 4.2, "3 eV": 6.7, "5 eV": 2.5}, "plasmonic_quality_−ε1/ε2_at_633_nm": 3.0, "colour_CIELAB": {"L*": 87, "a*": 13, "b*": 2, "C*": 13}, "sunlight_absorbed_by_an_opaque_piece_percent": 17, "daylight_through_a_10_nm_film_percent": 42, "width_of_hyperbolic_range_eV": 0.0, "absorption_of_a_small_sphere_in_water_um2_per_um3": {"400 to 700 nm": 19, "700 to 1350 nm": 1.5}, "mean_interband_ε2_from_800_to_2500_nm": 22}, "ground_state": {"method": "r²SCAN", "program": "dft", "energy_above_hull_meV_per_atom": 61, "magnetic_order": "none"}, "notes_on_the_results": {"notes": ["The free electrons' plasma energy is 7.85 eV (7.8 across c and 7.9 along c). With the transitions between bands, the lowest plasmon lies at 7.83 eV, where the mean ε₁ rises through zero and ε₂, with the free electrons' part, is 1.4. By axis, the lowest plasmons are: 7.77 eV across c and 7.91 eV along c.", "Up to 8 eV, the mean ε₂ of the transitions between bands has a local peak of 11 at 2.6 eV. It is already over 1 at 0.3 eV, the lowest energy that is looked at, so no onset is given. A clear window, in which it stays under 1 just above the plasmon, is looked for only where the plasmon lies under 5 eV.", "At 633 nm, depending on the polarisation, it reflects 85% across c and 90% along c, a contrast of 5 points.", "Between 0.5 and 5 eV, a small sphere of it in water absorbs with its most prominent peak at 4.35 eV, where its cross-section for each volume is 167 μm² per μm³ and ε is −3.3 + 2.5i for the polarisation that absorbs most. The sphere's plasmon needs ε₁ near −3.5 and a small ε₂.", "From 7.77 eV to 7.90 eV, ε₁ is negative for one polarisation and positive for another. But to count as hyperbolic it has to be larger in size than ε₂ in both, and no such range is 0.05 eV wide. Within that stretch it comes nearest at 7.86 eV, where ε is 0.05 + 1.4i across c and −0.05 + 1.3i along c.", "The remaining notes are on the crystal's structure and ground state.", "Another structure of this formula, one from Alexandria in space group I4/mmm too but with its atoms arranged differently, lies 52 meV per atom below the crystal."]}, "run_times": {"this_property": ["r²SCAN single point with independent-particle optics (7 atoms, 484 k-points, 242-point k-mesh for the optics, 93 bands, k·p interpolation between the k-points): 67 s on 4 vCPUs (Intel Xeon)."]}}